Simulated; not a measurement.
{"formula": "Tl3PbMn2Cl9", "space_group": "P-3m1", "property": "magnetocrystalline anisotropy and orbital moments", "method": {"name": "r²SCAN with spin–orbit coupling, in the projected form, by second variation", "program": "dft", "known_error": "On insulators with first-row d³ or high-spin d⁵ ions in our tests, it missed the measured anisotropy by up to 0.35 meV per magnetic atom. On eight of those in the DFT code, second variation missed by up to 0.13 meV, which was half of that crystal's measured value, and gave the wrong sign for one with a tiny anisotropy. r²SCAN has no unique form for spins that can tilt. On 60 random magnets with small cells, in the DFT code but with older PAW data and coarser k-meshes, the spin–orbit part in its multicollinear form, which we trust less, differed from the projected form's by a median of 21%, and had the other sign for 6. In the projected form, second variation came within 10% of self-consistent runs for 56 of the 58 of those that had both."}, "notes": ["In the calculated order, spins are opposed in all of the Mn–Mn pairs at 5.12 Å and in none at 7.18 Å. The real crystal's pattern can be another.", "Spin–orbit coupling is added to the collinear state by second variation. In r²SCAN the spin moments within atomic spheres are Mn ±4.36 μB. This calculation leaves out the U, so its moments and gap differ from the ground state's. Without spin–orbit coupling, and on a rough k-mesh, the gap is about 3.3 eV.", "With so heavy an element, second variation can be a third off a self-consistent result.", "The anisotropy is for 0 K, and includes the dipolar energy. We haven't tested the orbital moments against measurements.", "The remaining notes are on the crystal's structure and ground state.", "In our tests on five chlorides and bromides, the gap in r²SCAN with a U was up to 1.5 eV too narrow.", "With spin–orbit coupling a gap in r²SCAN+U+rVV10 is usually too narrow, so it needn't be nearer the real one than the gap without.", "r²SCAN+U+rVV10 can choose the wrong magnetic order, or give one to a crystal that really has none."], "caution": "Some of these results are doubtful; see the notes after them.", "values": {"anisotropy_constant_MJ_per_m3": -0.0036, "anisotropy_energy_meV_per_magnetic_atom": -0.0048, "easy_plane_at_right_angles_to": "c", "direction_is_clear_of_the_known_error": false, "orbital_moments_μB": {"spins along c": {"Mn": 0.006}, "spins along a": {"Mn": 0.006}}}, "structure": {"cell": {"a": 7.183, "c": 9.444}, "sites": [["Tl", "1a", 0, 0, 0], ["Tl", "2d", "1/3", "2/3", 0.27], ["Pb", "1b", 0, 0, 0.5], ["Mn", "2d", "1/3", "2/3", 0.8411], ["Cl", "3e", 0.5, 0, 0], ["Cl", "6i", 0.1688, 0.8312, 0.6984]], "relaxed_in": "r²SCAN+U+rVV10 (U = 1.7 eV on Mn)", "starting_structure": "a calculated one from the Alexandria database"}, "ground_state": {"method": "r²SCAN+U+rVV10", "program": "dft", "energy_above_hull_meV_per_atom": 57, "magnetic_order": "antiferromagnetic"}, "notes_on_the_results": {"notes": ["The spins come out lying in the plane at right angles to c. Along c they cost 0.0048 meV per magnetic atom more, so K = −0.0036 MJ/m³. K is less than semilocal functionals usually miss by in an insulator, so which direction is easier isn't settled.", "In meV per magnetic atom, the energy along a less that along c is made of +0.0085 from spin–orbit coupling in second variation and −0.0133 from the dipolar fields between the atoms (without a sample's shape). Half the change in each element's spin–orbit energy is Tl +0.0016, Pb +0.0083, Mn +0.0004, Cl +0.0021. That splits what two elements cause together equally between them, and would add up to the first part if second order were exact. Here the shares add up to +0.0124, which is far from it, so they are at best a rough guide to which element causes the anisotropy.", "Orbital moments are means over a site's atoms, projected on orthogonalised (Löwdin) atomic orbitals, in second variation, and positive where parallel to the atom's spin.", "The dipolar part is summed over the spin density of the run without spin–orbit coupling. It leaves out each atom's field on itself, taking an atom to be all the points that lie nearest to it. With touching spheres as the atoms, it would be −0.0128 meV per magnetic atom, in place of −0.0133.", "In its projected form, r²SCAN sees the spin density only along the direction that is being tested, so a tilt of the spins away from that direction has no exchange field.", "The finest k-mesh has 288 points, with a smearing of 0.05 eV. The directions are compared by their free energies at that smearing. The PAW data and the cutoff, of 528 eV, are the defaults of the DFT code.", "The remaining notes are on the crystal's structure and ground state.", "In rougher runs, whose k-points may differ, another magnetic order lies only 2.5 meV per Mn above the one that is given, and has a gap in r²SCAN+U+rVV10 that is about 0.5 eV narrower."]}, "run_times": {"this_property": ["r²SCAN single point (15 atoms, 36 k-points, spin-polarised): 33 s on 4 vCPUs (Intel Xeon).", "NumPy and SciPy, dipolar sum over the spin density: 22 s on 4 vCPUs (Intel Xeon).", "r²SCAN single point with force-theorem magnetic anisotropy, continued from the converged state, 2 runs (15 atoms, 36 k-points, spin-polarised): 70 s and 3.4 min (288-point k-mesh for the non-self-consistent bands) on 4 vCPUs (Intel Xeon).", "Together these used 22 vCPU-minutes."]}}